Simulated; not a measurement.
{"formula": "BaLa4In5", "space_group": "P4/mmm", "property": "orbital make-up of the electronic states", "method": {"name": "r²SCAN, with Löwdin's projections of the states", "program": "our DFT code", "known_error": "In our tests on 61 crystals, our DFT code and VASP agreed within 0.05 eV on a centre and 1 point on a share nine times in ten, but another choice of orbitals often changes a share by 10 to 60% of itself, and typically moves a centre by 0.1 eV, or by 0.3 for an early metal's d and 0.7 for a metal's p."}, "notes": ["Our DFT code projects the states on free atoms' orbitals, made orthogonal by Löwdin's method, and our own script averages over energy, so counts and shares are approximate.", "A shell's centre is the mean energy of the middle 80% of its filled states, over all its element's atoms, and its marks are the means around their 10% and 90% points. Its count includes its share of the bonds, so a formally empty shell has one too.", "Energies are from the Fermi level, and states are counted down to −12 eV, or −17 for Ba 5p, La 5d, In 5s and In 5p. A shell may have gaps between its marks, so its centre is a mean and needn't be a level. Weight in a distant band can pull a mark far out, and the centre too.", "Densities of states are of both spins, and are converged to about 5%, except beside narrow peaks and in dips. Those at the Fermi level are averaged over about 0.1 eV, so beside a steep edge they take in its tail.", "The rest of the states lies in shells that aren't named, such as most elements' outer s, or in no orbital, as between the atoms. Most metals' empty p shells aren't projected on, so their neighbours' counts and shares take in part of that weight.", "The empty d shell of Ba is projected on for the shares, and not for the counts.", "The d shells of Ba and La are wide enough to take in part of the neighbours' states, so their weight in the filled states and at the Fermi level can be too high.", "The f shell of La is empty in the free atom, so its count is mixed in from other states, and its weight in the filled states and at the Fermi level depends much on the projection.", "These states are calculated without spin–orbit coupling, which would split Ba 5p and In 5p."], "structure": {"cell": {"a": 4.021, "c": 20.034}, "sites": [["Ba", "1a", 0, 0, 0], ["La", "2g", 0, 0, 0.2086], ["La", "2g", 0, 0, 0.4031], ["In", "1d", 0.5, 0.5, 0.5], ["In", "2h", 0.5, 0.5, 0.1178], ["In", "2h", 0.5, 0.5, 0.3071]], "relaxed_in": "r²SCAN", "starting_structure": "a calculated one from the Alexandria database"}, "values": {"filled_shells": {"Ba 5p": {"electrons_per_atom": 5.9, "centre_eV": -14.14, "lower_mark_eV": -14.6, "upper_mark_eV": -13.9}, "La 5d": {"electrons_per_atom": 2.2, "centre_eV": -1.8, "lower_mark_eV": -5.3, "upper_mark_eV": -0.3}, "La 4f": {"electrons_per_atom": 0.1, "centre_eV": -0.98, "lower_mark_eV": -3.2, "upper_mark_eV": -0.2}, "In 5s": {"electrons_per_atom": 1.3, "centre_eV": -5.3, "lower_mark_eV": -6.2, "upper_mark_eV": -3.5}, "In 5p": {"electrons_per_atom": 2.1, "centre_eV": -1.4, "lower_mark_eV": -3.6, "upper_mark_eV": -0.4}}, "states_at_the_fermi_level_per_eV_per_atom": 0.55, "mean_states_per_eV_per_atom_in_ranges_from_the_fermi_level": {"−1.5 to 0 eV": 0.77, "−0.3 to 0 eV": 0.66, "0 to 0.3 eV": 0.52, "0 to 1.5 eV": 1.22}, "shares_at_the_fermi_level_percent": {"La 5d": 48, "In 5p": 27, "Ba 5d": 14, "La 4f": 4, "In 5s": 4, "the rest": 4}, "states_at_the_fermi_level_per_eV_per_atom_of_its_element": {"Ba 5d": 0.75, "La 5d": 0.66, "La 4f": 0.062, "In 5s": 0.04, "In 5p": 0.3}}, "ground_state": {"method": "r²SCAN", "program": "our DFT code", "energy_above_hull_meV_per_atom": 32, "magnetic_order": "none"}, "notes_on_the_results": {"notes": ["Within 1.5 eV of the Fermi level the density of states, per eV and atom and averaged over about 0.1 eV, is highest (1.83) at +0.80 eV. Within 1.5 eV of the Fermi level it is lowest (0.51) at +0.20 eV."]}, "run_times": {"this_property": ["Our DFT code, r²SCAN single point with density of states, 2 runs (10 atoms, 243 k-points, 1,024-point k-mesh for the density of states): 35 s each on 16 vCPUs (AMD EPYC).", "Of these, the runs added for the analysis of the shells (methods run: r²SCAN) used 9.3 vCPU-minutes.", "Of these, the runs added for the analysis of the Fermi level (methods run: r²SCAN) used 9.3 vCPU-minutes.", "A calculation may also rest on runs that weren't added for it."]}}